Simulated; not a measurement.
{"formula": "Ba3CaO4", "space_group": "Amm2", "property": "Raman spectrum", "method": {"name": "harmonic modes at Γ, from force constants, Born charges and Raman tensors by perturbation theory in r²SCAN, with Placzek's formula for a powder's areas at 532 nm and 300 K, off resonance", "program": "The DFT code, with our own scripts for the modes, their symmetries and their areas", "known_error": "In our tests on 40 insulators, half of 110 measured Raman lines were met within 1.4%, and nine in ten within 7%; none of those crystals had an imaginary mode at Γ."}, "notes": ["Strongest means of largest area. Widths aren't calculated, and a narrow line may stand taller.", "A mode whose frequency is imaginary or zero has no Raman strength.", "Only a few kinds of bond are examined in naming a mode's motion, so it may also stretch others.", "A negative frequency is an imaginary one.", "Stability away from Γ wasn't calculated.", "The remaining notes are on the crystal's structure and ground state.", "The gap in r²SCAN is typically 20 to 30% too narrow, by our tests."], "caution": "Some of these results are doubtful; see the notes after them.", "structure": {"cell": {"a": 5.317, "b": 7.775, "c": 7.768}, "sites": [["Ba", "2a", 0, 0, 0], ["Ba", "4e", 0.5, 0.2499, 0.246], ["Ca", "2a", 0, 0, 0.4725], ["O", "2b", 0.5, 0, 0.5049], ["O", "2b", 0.5, 0, 0.9955], ["O", "4d", 0, 0.2205, 0.2879]], "relaxed_in": "r²SCAN", "starting_structure": "a calculated one from the Open Quantum Materials Database"}, "values": {"lines_allowed_by_symmetry": 21, "strongest_line_cm-1": null, "strongest_line_percent_of_area": null, "strongest_line_efficiency_1e-9_per_cm_per_sr": null, "total_efficiency_1e-9_per_cm_per_sr": null, "lines": [{"frequency_cm-1": -156, "symmetry": "B1", "area_percent_of_strongest": null, "kinetic_energy_and_motion": "O 67%, Ca 33%; stretches Ca–O"}, {"frequency_cm-1": 79, "symmetry": "B2", "area_percent_of_strongest": null, "kinetic_energy_and_motion": "Ba 95%"}, {"frequency_cm-1": 81, "symmetry": "A1", "area_percent_of_strongest": null, "kinetic_energy_and_motion": "Ba 95%"}, {"frequency_cm-1": 84, "symmetry": "A2", "area_percent_of_strongest": null, "kinetic_energy_and_motion": "Ba 94%"}, {"frequency_cm-1": 101, "symmetry": "A1", "area_percent_of_strongest": null, "kinetic_energy_and_motion": "Ba 65%, O 20%"}, {"frequency_cm-1": 102, "symmetry": "B2", "area_percent_of_strongest": null, "kinetic_energy_and_motion": "Ba 67%, O 18%"}, {"frequency_cm-1": 103, "symmetry": "B1", "area_percent_of_strongest": null, "kinetic_energy_and_motion": "Ba 70%, O 16%"}, {"frequency_cm-1": 138, "symmetry": "A1", "area_percent_of_strongest": null, "kinetic_energy_and_motion": "O 86%"}, {"frequency_cm-1": 142, "symmetry": "B2", "area_percent_of_strongest": null, "kinetic_energy_and_motion": "O 84%"}, {"frequency_cm-1": 158, "symmetry": "B2", "area_percent_of_strongest": null, "kinetic_energy_and_motion": "O 53%, Ba 35%"}, {"frequency_cm-1": 159, "symmetry": "A1", "area_percent_of_strongest": null, "kinetic_energy_and_motion": "Ba 42%, O 42%, Ca 16%"}, {"frequency_cm-1": 180, "symmetry": "B1", "area_percent_of_strongest": null, "kinetic_energy_and_motion": "Ba 38%, O 32%, Ca 31%"}, {"frequency_cm-1": 183, "symmetry": "B2", "area_percent_of_strongest": null, "kinetic_energy_and_motion": "O 88%"}, {"frequency_cm-1": 195, "symmetry": "A1", "area_percent_of_strongest": null, "kinetic_energy_and_motion": "O 97%"}, {"frequency_cm-1": 199, "symmetry": "B1", "area_percent_of_strongest": null, "kinetic_energy_and_motion": "O 87%"}, {"frequency_cm-1": 234, "symmetry": "A2", "area_percent_of_strongest": null, "kinetic_energy_and_motion": "O 94%"}, {"frequency_cm-1": 261, "symmetry": "A1", "area_percent_of_strongest": null, "kinetic_energy_and_motion": "O 50%, Ca 48%"}, {"frequency_cm-1": 264, "symmetry": "B2", "area_percent_of_strongest": null, "kinetic_energy_and_motion": "O 61%, Ca 36%"}, {"frequency_cm-1": 276, "symmetry": "B1", "area_percent_of_strongest": null, "kinetic_energy_and_motion": "O 85%"}, {"frequency_cm-1": 293, "symmetry": "B2", "area_percent_of_strongest": null, "kinetic_energy_and_motion": "O 78%, Ca 22%; stretches Ca–O"}, {"frequency_cm-1": 334, "symmetry": "A1", "area_percent_of_strongest": null, "kinetic_energy_and_motion": "O 88%; stretches Ca–O"}], "optical_modes_by_where_symmetry_allows_them": {"Raman": "2A2", "Raman and infrared": "7A1 + 5B1 + 7B2"}, "mean_electronic_permittivity": 3.78}, "ground_state": {"method": "r²SCAN", "program": "dft", "energy_above_hull_meV_per_atom": 103, "magnetic_order": "none"}, "notes_on_the_results": {"notes": ["By the unsettled areas, the line of largest area above 50 cm⁻¹, at 261 cm⁻¹ and of symmetry A1, has an efficiency of 15.9 × 10⁻⁹ per cm and steradian, and 15% of the area of all the transverse lines above 50 cm⁻¹. Together, they have 105 × 10⁻⁹ per cm and steradian.", "The line at 234 cm⁻¹ is 93% as strong as the strongest, so a small error could make them change places.", "No strongest line or area counts as a value, since the structure is unstable as calculated.", "In the vibration at 261 cm⁻¹, with the largest move of an atom taken as 0.1 Å, the first-order changes of length include −0.02 to +0.04 Å for Ca–O (2.24 to 2.67 Å long, and changing most at 2.24) and −0.07 to +0.07 Å for Ba–O (2.66 to 2.82 Å long, and changing most at 2.80).", "For the three strongest lines by the unsettled areas, the sites with at least 15% of the kinetic energy are: Ca (48%), O1 (27%) and O3 (21%) in the A1 line at 261 cm⁻¹; O3 (94%) in the A2 line at 234 cm⁻¹; O3 (77%) and Ca (22%) in the B2 line at 293 cm⁻¹. An element's sites are numbered in the structure's order.", "With a least direct gap of only 2.78 eV in r²SCAN, the Raman strengths are rough, and in our test a gap of 1.2 eV gave ZnO the wrong strongest line. They grow fast as a gap narrows, so any error in the gap shows in them, and a laser of 2.33 eV that is near the real gap, or above it, gives other strengths, by resonance.", "An imaginary frequency means that in r²SCAN the crystal would distort along that vibration. Moving the atoms along the vibration at 156i cm⁻¹ would lower the space group to Cm.", "Polar modes are given at their transverse frequencies, with only the Raman area that is scattered within about 15 cm⁻¹ of those. Their longitudinal and oblique waves scatter at other frequencies, up to 458 cm⁻¹, and are left out of the lines, the total and the shares."]}, "run_times": {"this_property": ["r²SCAN DFPT Γ-point phonons, permittivity and Born charges with their ground state (8 atoms, 96 k-points, further k-points of its own for the field's response): 20 s on 16 vCPUs (AMD EPYC).", "r²SCAN DFPT Raman tensors and χ⁽²⁾ with their ground state (8 atoms, 5×5×5 k-mesh, further k-points of its own for the field's response): 54 s on 16 vCPUs (AMD EPYC).", "Together these used 20 vCPU-minutes."]}}